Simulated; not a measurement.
{"formula": "Rb2NaCaCl5", "space_group": "Cmcm", "property": "relaxed structure and formation energy", "method": {"name": "r²SCAN+rVV10", "program": "dft"}, "notes": ["The hull is built from a list of measured and predicted phases of these elements, in the same method. Most of those were relaxed by a learned potential and then loosely by DFT, which in a few left the potential's cell as it was.", "A label such as Cl1 counts that element's sites, in the structure's order.", "The formation energy is relative to bcc Rb, bcc Na, fcc Ca and Cl₂ molecules.", "Our list of phases has no other structure of this formula, so none was compared.", "The gap of a halide in r²SCAN+rVV10 is typically 25 to 35% too narrow, by our tests."], "values": {"formation_energy_eV_per_atom": -2.424, "energy_above_hull_meV_per_atom": 33, "cohesive_energy_eV_per_atom": 3.71, "band_gap_eV": 5.39, "gap_is_direct": true, "least_direct_gap_eV": 5.39, "density_g_per_cm3": 2.7, "volume_Å3_per_atom": 28.09, "magnetic_order": "none", "dimensions_of_bonding": 3, "is_polar": false, "nearest_neighbours_Å": {"Na–Cl": 2.63, "Ca–Cl": 2.72, "Rb–Cl": 3.2}, "neighbours": {"Rb": "8 Cl at 3.20 to 3.45 Å", "Na": "5 Cl (2 at 2.63, 1 at 2.80 and 2 at 3.00 Å) [NaCl₅ trigonal bipyramid]", "Ca": "6 Cl (1 at 2.72, 1 at 2.75 and 4 at 2.76 Å) [CaCl₆ octahedron, angles 77 to 102°]", "Cl1": "2 Na at 3.00 Å and 4 Rb at 3.20 Å", "Cl2": "2 Na at 2.63 Å, 1 Ca at 2.72 Å and 2 Rb at 3.45 Å", "Cl3": "1 Ca at 2.75 Å, 1 Na at 2.80 Å and 4 Rb at 3.39 Å", "Cl4": "2 Ca at 2.76 Å (102° apart) and 3 Rb (1 at 3.30 and 2 at 3.34 Å)"}, "shortest_distances_of_other_pairs_Å": {"Rb–Ca": 3.98}, "lowest_mixture_of_other_formulas": [{"formula": "Rb4CaCl6", "space_group": "R-3c", "share_of_atoms": 0.407, "formation_energy_eV_per_atom": -2.455, "structure_is_from": "Alexandria"}, {"formula": "RbCaCl3", "space_group": "Pnma", "share_of_atoms": 0.37, "formation_energy_eV_per_atom": -2.646, "structure_is_from": "Alexandria"}, {"formula": "NaCl", "space_group": "Fm-3m", "share_of_atoms": 0.222, "formation_energy_eV_per_atom": -2.147, "structure_is_from": "the Materials Project"}], "energy_above_that_mixture_meV_per_atom": 33}, "structure": {"cell": {"a": 4.305, "b": 19.588, "c": 11.991}, "sites": [["Rb", "8f", 0, 0.3808, 0.0326], ["Na", "4c", 0, 0.0091, 0.25], ["Ca", "4c", 0, 0.7257, 0.25], ["Cl", "4a", 0, 0, 0], ["Cl", "4c", 0, 0.5867, 0.25], ["Cl", "4c", 0, 0.8663, 0.25], ["Cl", "8f", 0, 0.2184, 0.106]], "relaxed_in": "r²SCAN+rVV10", "before_relaxation": {"source": "a calculated one from the Alexandria database", "space_group": "Cmc2_1", "cell": {"a": 4.304, "b": 18.19, "c": 14.657}, "sites": [["Rb", "4a", 0, 0.09, 0], ["Rb", "4a", 0, 0.138, 0.3629], ["Na", "4a", 0, 0.4618, 0.2101], ["Ca", "4a", 0, 0.2191, 0.6402], ["Cl", "4a", 0, 0.0707, 0.609], ["Cl", "4a", 0, 0.2697, 0.0139], ["Cl", "4a", 0, 0.3036, 0.2592], ["Cl", "4a", 0, 0.3677, 0.67], ["Cl", "4a", 0, 0.4973, 0.8824]]}}, "notes_on_the_results": {"notes": ["DFT reaches this structure both by itself and after a learned potential has taken the relaxation's first steps. No distortion of lower symmetry was looked for, except any that an order of spins or orbitals brings, so the crystal may be unstable against one.", "The crystal's relaxation began in space group Cmc2_1 with 18 atoms in the primitive cell, and ended within 0.03 Å of the higher symmetry of space group Cmcm.", "Through its 5 Cl, Na shares corners with 4 Na (Na–Cl–Na 110 to 180°) and 3 Ca. Through its 6 Cl, Ca shares edges with 2 Ca, and corners with 3 Na. That count leaves out Rb.", "No moments survive from a start with parallel spins.", "The band gap is direct, at Γ."], "on_the_method": {"known_error": "On compounds with a large volume per atom in our tests, it missed measured formation enthalpies by 0.06 eV per atom and volumes by 1.7% on average. Its competing phases and elements may have used any of our builds. Put on one zero, their energies agreed within 0.13 meV per atom in nine of ten, but about one magnetic run in fifty ended in another state."}}, "run_times": {"relaxation_and_ground_state": ["The learned potential PET-MAD, first guess at the structure, which DFT may not use (18 atoms): 20 s on 4 vCPUs (AMD EPYC).", "r²SCAN+rVV10 single point, 2 runs (18 atoms, 20 k-points, spin-polarised): 55 to 57 s each on 4 vCPUs (Intel Xeon).", "r²SCAN+rVV10 relaxation, 5 runs (18 atoms): from 9 s (20 k-points, 2 steps) to 43 s (20 k-points, 12 steps) on 16 vCPUs, summing to 1.7 min.", "r²SCAN+rVV10 single point with band energies (18 atoms, 20 k-points, bands at 48 k-points): 13 s on 16 vCPUs (AMD EPYC).", "r²SCAN+rVV10 single point with band energies (18 atoms, 20 k-points, bands at 4 k-points): 12 s on 4 vCPUs (AMD EPYC).", "Together these used 41 vCPU-minutes."]}}